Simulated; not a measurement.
{"formula": "Sr2CaAg2", "space_group": "P4/mbm", "property": "surface energy and work function", "of": {"face": "(1 0 0)", "termination": "half a plane of Ca, with Ag at 1.03 Å beneath it as cut"}, "method": {"name": "r²SCAN on a slab", "program": "dft", "known_error": "In our r²SCAN tests, work functions were 0.2 eV too low on average and up to 0.7 (37 faces of 16 crystals), and five elements' mean surface energies within 21% of measurement; compounds' are untested."}, "notes": ["The surface stress is rough: in our test on one face of a metal, it went from 0.8 to 1.9 N/m with the mesh and the thickness.", "The cut leaves half of one plane on each side, and a face that ends in a whole plane can have very different values.", "The cut breaks 10.3 Sr–Ag (3.39 Å), 10.3 Sr–Ca (3.89 Å), 5.1 Ca–Ag (3.35 Å) and 2.6 Ag–Ag (2.91 Å) bonds per nm², for the two new faces together.", "The slab is bare and stoichiometric. A learned potential (PET-OMat) chose its cut and starting positions, from which r²SCAN relaxed it. A reconstruction may have been missed, and no other thickness was tried."], "values": {"surface_energy_J_per_m2": 0.57, "work_function_eV": 2.72, "tensile_surface_stress_averaged_over_directions_N_per_m": 0.4, "outer_atoms_move_out_from_slab_middle_A": {"Ca": -0.04}}, "structure": {"cell": {"a": 8.428, "c": 4.621}, "sites": [["Sr", "4g", 0.1692, 0.6692, 0], ["Ca", "2b", 0, 0, 0.5], ["Ag", "4h", 0.378, 0.878, 0.5]], "relaxed_in": "r²SCAN", "starting_structure": "a calculated one from the Open Quantum Materials Database", "slab": {"atoms": 40, "thickness_A": 16.9, "surface_cell": {"a": 4.62, "b": 16.86, "gamma": 90.0}}}, "ground_state": {"method": "r²SCAN", "program": "dft", "energy_above_hull_meV_per_atom": 4, "magnetic_order": "none"}, "notes_on_the_results": {"notes": ["Another cut of this face gives 0.57 J/m², as the mean of its two sides."]}, "run_times": {"this_property": ["The learned potential PET-OMat, first guess at the structure, which DFT may not use (10 atoms): 12 s on 4 vCPUs (Intel Xeon).", "The learned potential PET-OMat, screening and relaxations of candidate slabs, 3 runs (at most 112 atoms): from 49 s (1 face) to 2.8 min (11 faces) on 16 vCPUs (AMD EPYC), summing to 4.7 min.", "r²SCAN relaxation in a fixed cell, 5 runs (cell with vacuum, 4 steps): from 58 s (20 atoms, 40 k-points) to 1.9 min (30 atoms, 32 k-points) on 16 vCPUs (Intel Xeon), summing to 7.0 min.", "r²SCAN single point, 9 runs: from 23 s (10 atoms, 672 k-points) to 2.1 min (30 atoms, 60 k-points, cell with vacuum) on 16 vCPUs (Intel Xeon), summing to 11 min.", "Together these used 6.1 vCPU-hours.", "These runs were for 5 cuts of its faces together."]}}